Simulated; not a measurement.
{"formula": "Zr8Ni3Au", "space_group": "C222", "property": "electric field gradients and quadrupole couplings", "method": {"name": "r²SCAN", "program": "our DFT code", "known_error": "These runs use's own PAW data, which differ from the ground state's."}, "notes": ["The gradients are for atoms at rest. Vzz is the tensor's principal value of largest size. A coupling is the size of eQVzz/h, for the isotope's tabulated quadrupole moment Q (Stone, IAEA, INDC(NDS)-0833, 2021). A site's number counts its element's sites in the structure's order.", "Spin–orbit coupling is left out, which can move the gradients at and beside Au. In our tests it moved some heavy elements' by next to nothing, and Bi's in Bi₂Se₃ by over half."], "caution": "Some of these results are doubtful; see the notes after them.", "structure": {"cell": {"a": 5.265, "b": 9.316, "c": 9.319}, "sites": [["Zr", "4k", 0.25, 0.25, 0.5966], ["Zr", "4k", 0.25, 0.25, 0.9162], ["Zr", "8l", 0.2442, 0.4117, 0.2394], ["Ni", "2a", 0, 0, 0], ["Ni", "2b", 0, 0.5, 0], ["Ni", "2c", 0.5, 0, 0.5], ["Au", "2d", 0, 0, 0.5]], "relaxed_in": "r²SCAN", "starting_structure": "a calculated one, made by putting other elements into a structure from the Materials Project or the Crystallography Open Database and relaxing it with the learned potential PET-OMat"}, "values": {"sites": {"Zr1": {"Vzz_1e21_V_per_m2": -6.2, "asymmetry": 0.91, "isotope": "91Zr", "quadrupole_coupling_size_MHz": 26.4, "highest_NQR_line_MHz": 7.09}, "Zr2": {"Vzz_1e21_V_per_m2": -8.68, "asymmetry": 0.55, "isotope": "91Zr", "quadrupole_coupling_size_MHz": 37.0, "highest_NQR_line_MHz": 10.5}, "Zr3": {"Vzz_1e21_V_per_m2": -7.0, "asymmetry": 0.6, "isotope": "91Zr", "quadrupole_coupling_size_MHz": 29.8, "highest_NQR_line_MHz": 8.41}, "Ni1": {"Vzz_1e21_V_per_m2": -1.08, "asymmetry": 0.51, "isotope": "61Ni", "quadrupole_coupling_size_MHz": 4.24, "highest_NQR_line_MHz": 2.21}, "Ni2": {"Vzz_1e21_V_per_m2": -1.37, "asymmetry": 0.35, "isotope": "61Ni", "quadrupole_coupling_size_MHz": 5.37, "highest_NQR_line_MHz": 2.74}, "Ni3": {"Vzz_1e21_V_per_m2": -1.42, "asymmetry": 0.33, "isotope": "61Ni", "quadrupole_coupling_size_MHz": 5.57, "highest_NQR_line_MHz": 2.83}, "Au": {"Vzz_1e21_V_per_m2": 6.21, "asymmetry": 0.29, "Vzz_axis": "along b", "isotope": "197Au", "quadrupole_coupling_size_MHz": 82.2, "highest_NQR_line_MHz": 41.7}}}, "ground_state": {"method": "r²SCAN", "program": "our DFT code", "energy_above_hull_meV_per_atom": 28, "magnetic_order": "none"}, "notes_on_the_results": {"notes": ["By Löwdin's projections in our DFT code, Au's d orbitals hold 9.44 electrons, and dxy + dx²−y² − (dxz + dyz)/2 − dz² is +0.01, with z along the axis of Vzz. These counts move charge from anions to cations, so they compare only between sites with like neighbours, and to about 0.03 electron. A positive imbalance makes Vzz more positive, but uneven p orbitals, which aren't counted, often outweigh it.", "The gradient at Au is less sure than the known error says. Those of linear gold(I) were 11 to 38% too small, and those of square-planar gold(III) up to 1.9 mm/s off, most of all where the measured one is near zero.", "The gradient at Ni1, Ni2 and Ni3 is less sure than the known error says. In our repeats of gradients over 0.3 × 10²¹ V/m² that passed our other checks, our DFT code's and VASP's sizes differed by over a quarter at 17 of 48 sites of Ni, against 4% of the sites of most other elements.", "At Zr1, Zr2, Zr3, Ni1, Ni2 and Ni3, a coarser mesh of k-points may change the gradient by up to a quarter, or by 0.04 × 10²¹ V/m² where it is small.", "Where the asymmetry is near 1, Vzz's sign and axis say little."]}, "run_times": {"this_property": ["Our DFT code, r²SCAN single point with electric field gradients (12 atoms, 864 k-points): 2.6 min on 4 vCPUs (Intel Xeon).", "Our DFT code, r²SCAN single point with electric field gradients on a coarser k-mesh as a check (12 atoms, 384 k-points): 65 s on 4 vCPUs (Intel Xeon).", "Our DFT code, r²SCAN single point (12 atoms, 384 k-points): 91 s on 4 vCPUs (AMD EPYC).", "Together these used 21 vCPU-minutes."]}}